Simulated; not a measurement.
{"formula": "Sr2Pt6BAs", "space_group": "I4mm", "property": "electric field gradients and quadrupole couplings", "method": {"name": "r²SCAN", "program": "dft", "known_error": "In our tests on 74 crystals, 83 quadrupole couplings of various elements lay typically 10% from the measured ones, and within 25% four times in five, though small ones can be far off."}, "notes": ["The gradients are for atoms at rest. Vzz is the tensor's principal value of largest size. A coupling is the size of eQVzz/h, for the isotope's tabulated quadrupole moment Q (Stone, IAEA, INDC(NDS)-0833, 2021). A site's number counts its element's sites in the structure's order.", "Spin–orbit coupling is left out, which can move the gradients at and beside Pt. In our tests it moved some heavy elements' by next to nothing, and Bi's in Bi₂Se₃ by over half."], "caution": "Some of these results are doubtful; see the notes after them.", "structure": {"cell": {"a": 5.854, "c": 10.629}, "sites": [["Sr", "4b", 0, 0.5, 0], ["Pt", "2a", 0, 0, 0.051], ["Pt", "2a", 0, 0, 0.5743], ["Pt", "8c", 0.238, 0.238, 0.7531], ["B", "2a", 0, 0, 0.8559], ["As", "2a", 0, 0, 0.3548]], "relaxed_in": "r²SCAN", "starting_structure": "a calculated one from the Alexandria database"}, "values": {"sites": {"Sr": {"Vzz_1e21_V_per_m2": -1.13, "asymmetry": 0.1, "isotope": "87Sr", "quadrupole_coupling_size_MHz": 8.3, "highest_NQR_line_MHz": 1.38}, "Pt1": {"Vzz_1e21_V_per_m2": null}, "Pt2": {"Vzz_1e21_V_per_m2": null}, "Pt3": {"Vzz_1e21_V_per_m2": null}, "B": {"Vzz_1e21_V_per_m2": -0.84, "asymmetry": 0.0, "isotope": "11B", "quadrupole_coupling_size_MHz": 0.826, "highest_NQR_line_MHz": 0.413}, "As": {"Vzz_1e21_V_per_m2": -4.22, "asymmetry": 0.0, "Vzz_axis": "along c (towards a neighbouring Pt)", "isotope": "75As", "quadrupole_coupling_size_MHz": 31.7, "highest_NQR_line_MHz": 15.9}}}, "ground_state": {"method": "r²SCAN", "program": "dft", "energy_above_hull_meV_per_atom": 57, "magnetic_order": "none"}, "notes_on_the_results": {"notes": ["In 10²¹ V/m², Vzz comes out as −18.6 (asymmetry 0.00) at Pt1, −24.8 (asymmetry 0.00) at Pt2 and +10.8 (asymmetry 0.76) at Pt3. That isn't given as a value, since it's what is left of large parts that cancel, on which our codes have disagreed.", "By Löwdin's projections, As's p orbital along the axis of Vzz holds 1.21 electrons, and the two across it 1.17 each on average. These counts move charge from anions to cations, so they compare only between sites with like neighbours, and to about 0.03 electron. In our tests an imbalance of under 0.2 electron followed the gradient poorly.", "At Sr and B, a coarser mesh of k-points may change the gradient by up to a quarter, or by 0.04 × 10²¹ V/m² where it is small."]}, "run_times": {"this_property": ["r²SCAN single point with electric field gradients (10 atoms, 2,304 k-points): 25 s on 16 vCPUs (AMD EPYC).", "r²SCAN single point with electric field gradients (10 atoms, 1,024 k-points): 43 s on 4 vCPUs (AMD EPYC).", "r²SCAN single point (10 atoms, 600 k-points): 38 s on 4 vCPUs (AMD EPYC).", "Together these used 12 vCPU-minutes."]}}